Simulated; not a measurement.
{"formula": "Sr2LaPuO6", "space_group": "P2_1/c", "property": "orbital make-up of the electronic states", "method": {"name": "r²SCAN+U (U = 1 eV on Pu), with Löwdin's projections of the states", "program": "dft", "known_error": "We haven't tested it with a U on an f shell, and without a U another choice of orbitals often changes a share by 10 to 60% of itself, and typically moves a centre by 0.1 eV, or by 0.3 for an early metal's d and 0.7 for a metal's p."}, "notes": ["The DFT code projects the states on free atoms' orbitals, made orthogonal by Löwdin's method, and our own script averages over energy, so counts and shares are approximate.", "A shell's centre is the mean energy of the middle 80% of its filled states, over all its element's atoms, and its marks are the means around their 10% and 90% points. Its count includes its share of the bonds, so a formally empty shell has one too.", "What a shell has below the lowest energy that is counted, as in the 2s bands of N, O and F, is left out, so its count can be short.", "Energies are from the valence-band top, and states are counted down to −12 eV. A shell may have gaps between its marks, so its centre is a mean and needn't be a level. Weight in a distant band can pull a mark far out, and the centre too.", "The U lowers the filled states of the shell that it acts on and raises the empty ones, so these figures depend on its size.", "In reality the 5f states of Pu are much changed by spin–orbit coupling and by correlation, which are left out, so their figures are only a rough guide.", "The shares of the highest filled and the lowest empty state are means over any states that are degenerate with them. Those within 0.3 eV can differ, since a flatter band nearby can outweigh that state.", "The rest of the states lies in shells that aren't named, such as most elements' outer s, or in no orbital, as between the atoms. Most metals' empty p shells aren't projected on, so their neighbours' counts and shares take in part of that weight.", "The empty d shell of Sr is projected on for the shares, and not for the counts.", "The d shells of Sr, La and Pu are wide enough to take in part of the neighbours' states, so their weight in the filled states can be too high.", "The f shell of La is empty in the free atom, so its count is mixed in from other states, and its weight in the filled states depends much on the projection.", "The remaining notes are on the crystal's structure and ground state.", "r²SCAN+U can choose the wrong magnetic order, or give one to a crystal that really has none."], "caution": "The crystal's structure or ground state is in some doubt; see the notes after the results.", "structure": {"cell": {"a": 6.025, "b": 6.22, "c": 10.533, "beta": 124.85}, "sites": [["Sr", "4e", 0.2612, 0.0487, 0.7469], ["La", "2a", 0, 0, 0], ["Pu", "2d", 0.5, 0, 0.5], ["O", "4e", 0.1527, 0.053, 0.2664], ["O", "4e", 0.2684, 0.6865, 0.0548], ["O", "4e", 0.3839, 0.217, 0.068]], "relaxed_in": "r²SCAN+U (U = 1 eV on Pu)", "starting_structure": "a calculated one from the Alexandria database"}, "values": {"filled_shells": {"La 5d": {"electrons_per_atom": 1.2, "centre_eV": -2.49, "lower_mark_eV": -3.4, "upper_mark_eV": -1.1}, "La 4f": {"electrons_per_atom": 0.3, "centre_eV": -1.53, "lower_mark_eV": -2.7, "upper_mark_eV": -0.6}, "Pu 6d": {"electrons_per_atom": 1.6, "centre_eV": -2.92, "lower_mark_eV": -3.4, "upper_mark_eV": -2.2}, "Pu 5f": {"electrons_per_atom": 4.6, "centre_eV": -1.45, "lower_mark_eV": -2.6, "upper_mark_eV": -0.1}, "O 2p": {"electrons_per_atom": 4.9, "centre_eV": -1.92, "lower_mark_eV": -3.2, "upper_mark_eV": -0.8}}, "shares_within_0.3_eV_of_the_valence_band_top_percent": {"Pu 5f": 49, "O 2p": 44, "Sr 4d": 2, "La 5d": 1, "La 4f": 1, "the rest": 3}, "shares_within_0.3_eV_of_the_conduction_band_bottom_percent": {"Pu 5f": 98, "O 2p": 1, "the rest": 1}, "shares_of_the_highest_filled_state_percent": {"O 2p": 51, "Pu 5f": 44, "Sr 4d": 1, "La 5d": 1, "the rest": 2}, "shares_of_the_lowest_empty_state_percent": {"Pu 5f": 98, "O 2p": 1, "the rest": 1}}, "ground_state": {"method": "r²SCAN+U", "program": "dft", "energy_above_hull_meV_per_atom": 3, "magnetic_order": "antiferromagnetic"}, "notes_on_the_results": {"notes": ["The remaining notes are on the crystal's structure and ground state.", "The ground state's moments on plutonium are the spins alone, without the orbital moments that spin–orbit coupling brings. The real moments on plutonium, and their order, may be quite different, or they may vanish.", "The electrons with a U may settle in several states, and this is the lowest that a search found in this cell."]}, "run_times": {"this_property": ["r²SCAN+U single point with density of states, 2 runs (40 atoms, 36 k-points, 324-point k-mesh for the density of states, spin-polarised): 5.5 to 5.6 min each on 16 vCPUs (Intel Xeon).", "Of these, the runs added for the analysis of the shells (methods run: r²SCAN+U) used 87 vCPU-minutes.", "Of these, the runs added for the analysis of the band edges (methods run: r²SCAN+U) used 90 vCPU-minutes.", "A calculation may also rest on runs that weren't added for it."]}}